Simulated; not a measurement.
{"formula": "CaBiO3", "space_group": "R3", "property": "shifts of the vibrations at Γ with pressure", "method": {"name": "harmonic modes at Γ, from force constants by perturbation theory in r²SCAN, in cells with 2% less and more volume, with the shape and atoms relaxed", "program": "The DFT code, with our own scripts for the modes and their slopes", "known_error": "In our tests on 14 insulators without moments, half of 62 measured slopes, all under 10 cm⁻¹ per GPa, were met within 0.4, and nine in ten within 1.1."}, "notes": ["A Grüneisen parameter is −d ln ν/d ln V, and a slope is that times the frequency over the bulk modulus, both at zero pressure and 0 K.", "In our tests, two codes' Grüneisen parameters differed by up to 0.15 for lines above 170 cm⁻¹, and mostly by up to 0.4 for those from 90 to 150, and none under 90 was compared. For a line near 90 cm⁻¹ that pressure softens fast, they were −5.9 and −4.4.", "Polar modes are taken at their transverse frequencies.", "The vibrations are calculated without spin–orbit coupling, which can shift them with such heavy atoms.", "The remaining notes are on the crystal's structure and ground state.", "The gap in r²SCAN is typically 20 to 30% too narrow, by our tests."], "structure": {"cell": {"a": 5.881, "c": 14.836}, "sites": [["Ca", "3a", 0, 0, 0], ["Ca", "3a", 0, 0, 0.2218], ["Bi", "3a", 0, 0, 0.5028], ["Bi", "3a", 0, 0, 0.7159], ["O", "9b", 0.0677, 0.3403, 0.7813], ["O", "9b", 0.0711, 0.6801, 0.2821]], "relaxed_in": "r²SCAN", "starting_structure": "a calculated one from the Open Quantum Materials Database"}, "values": {"highest_mode_slope_cm-1_per_GPa": 7.3, "highest_mode_gruneisen_parameter": 1.17, "least_gruneisen_parameter_of_modes_from_50_cm-1": 0.45, "modes": [{"frequency_cm-1": 96, "symmetry": "E", "allowed_in": "Raman and infrared", "gruneisen_parameter": 2.5, "slope_cm-1_per_GPa": 2.5, "kinetic_energy_and_motion": "Bi 92%"}, {"frequency_cm-1": 142, "symmetry": "A", "allowed_in": "Raman and infrared", "gruneisen_parameter": 1.6, "slope_cm-1_per_GPa": 2.3, "kinetic_energy_and_motion": "Ca 46%, Bi 43%"}, {"frequency_cm-1": 176, "symmetry": "A", "allowed_in": "Raman and infrared", "gruneisen_parameter": 0.49, "slope_cm-1_per_GPa": 0.9, "kinetic_energy_and_motion": "Bi 57%, Ca 40%"}, {"frequency_cm-1": 214, "symmetry": "E", "allowed_in": "Raman and infrared", "gruneisen_parameter": 0.46, "slope_cm-1_per_GPa": 1.0, "kinetic_energy_and_motion": "O 56%, Ca 40%"}, {"frequency_cm-1": 228, "symmetry": "E", "allowed_in": "Raman and infrared", "gruneisen_parameter": 0.97, "slope_cm-1_per_GPa": 2.3, "kinetic_energy_and_motion": "Ca 51%, O 42%"}, {"frequency_cm-1": 236, "symmetry": "A", "allowed_in": "Raman and infrared", "gruneisen_parameter": 0.45, "slope_cm-1_per_GPa": 1.1, "kinetic_energy_and_motion": "O 81%, Ca 16%; stretches Bi–O"}, {"frequency_cm-1": 251, "symmetry": "E", "allowed_in": "Raman and infrared", "gruneisen_parameter": 1.67, "slope_cm-1_per_GPa": 4.4, "kinetic_energy_and_motion": "Ca 74%"}, {"frequency_cm-1": 256, "symmetry": "A", "allowed_in": "Raman and infrared", "gruneisen_parameter": 1.65, "slope_cm-1_per_GPa": 4.5, "kinetic_energy_and_motion": "Ca 60%, O 30%"}, {"frequency_cm-1": 270, "symmetry": "A", "allowed_in": "Raman and infrared", "gruneisen_parameter": 0.78, "slope_cm-1_per_GPa": 2.2, "kinetic_energy_and_motion": "O 72%, Ca 16%"}, {"frequency_cm-1": 277, "symmetry": "E", "allowed_in": "Raman and infrared", "gruneisen_parameter": 0.77, "slope_cm-1_per_GPa": 2.2, "kinetic_energy_and_motion": "O 87%; stretches Bi–O"}, {"frequency_cm-1": 295, "symmetry": "A", "allowed_in": "Raman and infrared", "gruneisen_parameter": 1.72, "slope_cm-1_per_GPa": 5.4, "kinetic_energy_and_motion": "O 92%"}, {"frequency_cm-1": 307, "symmetry": "E", "allowed_in": "Raman and infrared", "gruneisen_parameter": 0.57, "slope_cm-1_per_GPa": 1.9, "kinetic_energy_and_motion": "O 90%; stretches Bi–O"}, {"frequency_cm-1": 394, "symmetry": "E", "allowed_in": "Raman and infrared", "gruneisen_parameter": 1.4, "slope_cm-1_per_GPa": 5.8, "kinetic_energy_and_motion": "O 94%"}, {"frequency_cm-1": 436, "symmetry": "A", "allowed_in": "Raman and infrared", "gruneisen_parameter": 0.9, "slope_cm-1_per_GPa": 4.2, "kinetic_energy_and_motion": "O 98%; stretches Bi–O"}, {"frequency_cm-1": 458, "symmetry": "E", "allowed_in": "Raman and infrared", "gruneisen_parameter": 1.37, "slope_cm-1_per_GPa": 6.6, "kinetic_energy_and_motion": "O 98%; stretches Bi–O"}, {"frequency_cm-1": 516, "symmetry": "E", "allowed_in": "Raman and infrared", "gruneisen_parameter": 1.36, "slope_cm-1_per_GPa": 7.4, "kinetic_energy_and_motion": "O 95%; stretches Bi–O"}, {"frequency_cm-1": 525, "symmetry": "A", "allowed_in": "Raman and infrared", "gruneisen_parameter": 1.04, "slope_cm-1_per_GPa": 5.8, "kinetic_energy_and_motion": "O 97%; stretches Bi–O"}, {"frequency_cm-1": 591, "symmetry": "A", "allowed_in": "Raman and infrared", "gruneisen_parameter": 1.17, "slope_cm-1_per_GPa": 7.3, "kinetic_energy_and_motion": "O 100%; stretches Bi–O"}], "bulk_modulus_GPa": 95, "percent_change_of_axes_for_1_percent_of_volume": {"a": 0.22, "c": 0.56}}, "ground_state": {"method": "r²SCAN", "program": "dft", "energy_above_hull_meV_per_atom": 0, "magnetic_order": "none"}, "notes_on_the_results": {"notes": ["A separate calculation of its harmonic spectrum, by frozen waves, found no imaginary mode at its own wavevectors."]}, "run_times": {"this_property": ["r²SCAN relaxation in a fixed cell, 5 runs (10 atoms, 320 k-points): from 15 s (4 steps) to 43 s (8 steps) on 16 vCPUs (AMD EPYC), summing to 2.0 min.", "r²SCAN DFPT Γ-point phonons with their ground state, 3 runs (10 atoms, 100 k-points): 11 to 47 s each on 16 vCPUs, summing to 81 s.", "Together these used 54 vCPU-minutes."]}}